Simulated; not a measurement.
{"formula": "PbTiO3", "space_group": "C2/m", "property": "orbital make-up of the electronic states", "method": {"name": "r²SCAN+rVV10, with Löwdin's projections of the states", "program": "our DFT code", "known_error": "In our tests on 61 crystals, our DFT code and VASP agreed within 0.05 eV on a centre and 1 point on a share nine times in ten, but another choice of orbitals often changes a share by 10 to 60% of itself, and typically moves a centre by 0.1 eV, or by 0.3 for an early metal's d and 0.7 for a metal's p."}, "notes": ["Our DFT code projects the states on free atoms' orbitals, made orthogonal by Löwdin's method, and our own script averages over energy, so counts and shares are approximate.", "A shell's centre is the mean energy of the middle 80% of its filled states, over all its element's atoms, and its marks are the means around their 10% and 90% points. Its count includes its share of the bonds, so a formally empty shell has one too.", "What a shell has below the lowest energy that is counted, as in the 2s bands of N, O and F, is left out, so its count can be short.", "Energies are from the valence-band top, and states are counted down to −12 eV, or −17 for Pb 6s. A shell may have gaps between its marks, so its centre is a mean and needn't be a level. Weight in a distant band can pull a mark far out, and the centre too.", "The shares of the highest filled and the lowest empty state are means over any states that are degenerate with them. Those within 0.3 eV can differ, since a flatter band nearby can outweigh that state.", "The rest of the states lies in shells that aren't named, such as most elements' outer s, or in no orbital, as between the atoms. Most metals' empty p shells aren't projected on, so their neighbours' counts and shares take in part of that weight.", "These states are calculated without spin–orbit coupling, which would split Pb 6p.", "The remaining notes are on the crystal's structure and ground state.", "The gap in r²SCAN+rVV10 is typically 20 to 30% too narrow, by our tests."], "caution": "The crystal's structure or ground state is in some doubt; see the notes after the results.", "values": {"filled_shells": {"Pb 6s": {"electrons_per_atom": 1.8, "centre_eV": -5.79, "lower_mark_eV": -7.8, "upper_mark_eV": -0.4}, "Pb 6p": {"electrons_per_atom": 1.0, "centre_eV": -3.43, "lower_mark_eV": -5.8, "upper_mark_eV": -1.3}, "Ti 3d": {"electrons_per_atom": 1.9, "centre_eV": -3.72, "lower_mark_eV": -5.3, "upper_mark_eV": -1.8}, "O 2p": {"electrons_per_atom": 4.9, "centre_eV": -2.9, "lower_mark_eV": -5.0, "upper_mark_eV": -1.1}}, "shares_within_0.3_eV_of_the_valence_band_top_percent": {"O 2p": 65, "Pb 6s": 26, "Ti 3d": 5, "Pb 6p": 3, "the rest": 2}, "shares_within_0.3_eV_of_the_conduction_band_bottom_percent": {"Ti 3d": 78, "Pb 6p": 10, "O 2p": 8, "Pb 6s": 1, "the rest": 3}, "shares_of_the_highest_filled_state_percent": {"O 2p": 68, "Pb 6s": 25, "Ti 3d": 3, "Pb 6p": 2, "the rest": 1}, "shares_of_the_lowest_empty_state_percent": {"Ti 3d": 74, "Pb 6p": 12, "O 2p": 7, "Pb 6s": 1, "the rest": 6}}, "structure": {"cell": {"a": 10.094, "b": 3.822, "c": 7.17, "beta": 98.97}, "sites": [["Pb", "4i", 0.1122, 0, 0.3585], ["Ti", "4i", 0.3642, 0, 0.0884], ["O", "4i", 0.1664, 0, 0.9621], ["O", "4i", 0.3317, 0, 0.3319], ["O", "4i", 0.4427, 0, 0.8319]], "relaxed_in": "r²SCAN+rVV10", "starting_structure": "a calculated one from the Alexandria database"}, "ground_state": {"method": "r²SCAN+rVV10", "program": "our DFT code", "energy_above_hull_meV_per_atom": 66, "magnetic_order": "none"}, "notes_on_the_results": {"notes": ["The remaining notes are on the crystal's structure and ground state.", "The crystal lies 66 meV per atom above another structure of this formula, a measured one (COD 2107521) in space group P4mm."]}, "run_times": {"this_property": ["Our DFT code, r²SCAN+rVV10 single point with density of states (10 atoms, 196 k-points, 2,048-point k-mesh for the density of states): 20 s on 16 vCPUs (AMD EPYC)."]}}